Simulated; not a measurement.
{"material": "TaPt₃ on Ge(110)", "family": "metallic compounds on silicon and germanium", "design": {"semiconductor": "Ge", "face": "(110)", "contact": "TaPt3"}, "name": "TaPt₃ on Ge(110)", "semiconductor": "Ge", "semiconductor_face": "(110)", "contact": "TaPt3", "contact_structure": "relaxed from COD 1523695", "contact_space_group": "P2_1/m", "spin": "none, so any magnetic order is left out", "terminating_element": null, "segregated_element": null, "method": "Periodic cells of alternating semiconductor and contact, each with two interfaces and its own orientation of the contact, which takes the strain. The learned potential PET-MAD chose each cell's endings and arrangement. Our DFT code then relaxed all but the semiconductor's middle in r²SCAN (PAW, 480 eV). A barrier joins r²SCAN's Fermi level to the bulk's HSE06 band edges through the electrostatic potential in that middle, with spin–orbit coupling in the valence edge. It and the interface energy are means of the cell's two interfaces. The interface energy is against the bulk semiconductor and the strained contact, whose strain energy is the learned potential's, at the chemical potentials given, which are in the middle of any range that is left free, and against the pure element for any added atoms. That with no reservoir has each cell at the potentials that favour it least, of those that the two crystals allow. A relaxation has settled once its forces are under 0.12 eV/Å and the next step promises under 0.03 eV, or once they are under 0.35 eV/Å and two steps have gained under 0.03 eV.", "check_against_measurements": {"summary": "This method failed its comparison with measurements on such contacts. Against published barriers of 12 compound contacts on Si and Ge, half of them sputtered nitrides and most with one reading, it was 0.30 eV off (root mean square). The difference between two contacts was 0.36 eV off, which is worse than the 0.26 eV of predicting none, and had the right sign in only 7 of 18 pairs that differ by 0.2 eV or more. Three of the nitrides, including the worst miss, had an amorphous layer at the interface, which the calculation lacks, but it fails without them too. SiGe and interface energies are unchecked. So these values are this method's, and aren't known to be a real contact's.", "properties": {}}, "known_limit": "In the comparison with measurements, six of the seven contacts on Ge whose electron barriers were calculated under 0.35 eV measure 0.49 to 0.60 eV. So a low calculated electron barrier on Ge, or a high one for holes, is probably not a real contact's.", "notes": ["with one cell, the barrier is that of the arrangement found, and another search could give a different one", "every interface is clean and at 0 K; the search lets the outer 3 to 4 Å of each crystal mix, which for a reactive metal can take up most or all of the contact, as that may be only 11 Å thick", "the search is short and can miss the lowest arrangement, and the barriers have no image lowering or band bending", "the k-mesh is shifted to leave out the zone's centre, so states at a band's very edge aren't sampled; a negative barrier means that the Fermi level lies in the band, and its size is rough", "VASP supplied the band edges' small steps from the k-mesh to the true extrema, and the spin–orbit shift"], "electron_barrier_eV": 0.54, "hole_barrier_eV": 0.11, "hse06_band_gap_eV": 0.65, "interface_energy_J_per_m2": 0.65, "interface_energy_with_no_reservoir_J_per_m2": 1.01, "values_are": "means over the cells", "cells_without_a_result": 0, "barrier_standard_error_eV": 0.14, "barrier_standard_error_is": "from the 0.14 eV by which such a contact's cells usually scatter", "chemical_potentials_against_the_elements_eV": {"Ge": 0.0, "Ta": -1.54, "Pt": -0.51}, "cells": [{"contact_face": "(010)", "contact_strains_percent": [1.4, 0.2], "area_angstrom2": 91.1, "formula": "Ge104Pt68Ta20", "electron_barrier_eV": 0.54, "hole_barrier_eV": 0.11, "interface_energy_J_per_m2": 0.65, "k_mesh": [4, 4, 1], "largest_force_eV_per_angstrom": 0.104, "relaxation_settled": true, "thickest_mixed_layer_angstrom": 1.5, "contact_atoms": 88, "contact_atoms_over_3.6_angstrom_from_the_semiconductors": 56, "structure_from_the_learned_potential": {"lattice_angstrom": [[8.027, 5.676, 0.0], [-8.027, 5.676, 0.0], [-4.018, -0.004, 41.545]], "species": ["Pt", "Pt", "Pt", "Pt", "Pt", "Pt", "Pt", "Pt", "Ta", "Ta", "Ta", "Ta", "Pt", "Pt", "Pt", "Pt", "Ge", "Pt", "Pt", "Pt", "Pt", "Pt", "Pt", "Pt", "Ge", "Ge", "Pt", "Ge", "Ge", "Ge", "Ge", "Ge", "Ge", "Ge", "Ge", "Ge", "Ge", "Ge", "Ge", "Ge", "Ge", "Ge", "Ge", "Ge", "Ge", "Ge", "Ge", "Ge", "Ge", "Ge", "Ge", "Ge", "Ge", "Ge", "Ge", "Ge", "Ge", "Ge", "Ge", "Ge", "Ge", "Ge", "Ge", "Ge", "Ge", "Ge", "Ge", "Ge", "Ge", "Ge", "Ge", "Ge", "Ge", "Ge", "Ge", "Ge", "Ge", "Ge", "Ge", "Ge", "Ge", "Ge", "Ge", "Ge", "Ge", "Ge", "Ge", "Ge", "Ge", "Ge", "Ge", "Ge", "Ge", "Ge", "Ge", "Ge", "Ge", "Ge", "Ge", "Ge", "Ge", "Ge", "Ge", "Ge", "Ge", "Ge", "Ge", "Ge", "Ge", "Ge", "Ge", "Ge", "Ge", "Ge", "Ge", "Ge", "Ge", "Ge", "Ge", "Ge", "Ge", "Ge", "Ge", "Ge", "Ge", "Pt", "Ge", "Ge", "Pt", "Pt", "Pt", "Pt", "Pt", "Pt", "Pt", "Ge", "Pt", "Pt", "Pt", "Pt", "Ta", "Ta", "Ta", "Ta", "Pt", "Pt", "Pt", "Pt", "Pt", "Pt", "Pt", "Pt", "Pt", "Pt", "Pt", "Pt", "Ta", "Ta", "Ta", "Ta", "Pt", "Pt", "Pt", "Pt", "Pt", "Pt", "Pt", "Pt", "Pt", "Pt", "Ta", "Ta", "Pt", "Pt", "Ta", "Ta", "Pt", "Pt", "Pt", "Pt", "Pt", "Pt", "Pt", "Pt", "Pt", "Pt", "Pt", "Pt", "Ta", "Ta", "Ta", "Ta"], "cartesian_positions_angstrom": [[-1.493, 7.421, -16.657], [1.156, 6.534, -16.629], [-5.508, 4.623, -16.628], [7.865, 5.591, -16.603], [-0.211, 2.686, -16.59], [-4.14, 8.399, -16.588], [-2.828, 3.686, -16.591], [3.802, 5.548, -16.561], [3.19, 8.03, -15.322], [-0.812, 5.058, -15.326], [-2.08, 9.799, -15.286], [-6.129, 6.989, -15.264], [1.759, 4.059, -15.223], [0.471, 8.938, -15.224], [-3.524, 6.045, -15.182], [5.667, 6.844, -15.069], [3.39, 5.438, -13.962], [-1.418, 7.31, -13.941], [1.266, 6.668, -13.862], [7.937, 5.652, -13.837], [-5.535, 4.634, -13.836], [-4.071, 8.428, -13.806], [-2.882, 3.69, -13.8], [-0.143, 2.822, -13.698], [-0.295, 5.094, -12.602], [1.902, 1.92, -12.584], [5.315, 5.051, -12.574], [-1.939, 1.806, -12.411], [1.632, 8.382, -12.16], [-2.374, 8.305, -11.977], [-4.21, 4.131, -11.858], [-0.262, 9.981, -11.834], [4.153, 5.616, -10.298], [-0.032, 5.673, -10.157], [2.065, 7.018, -10.122], [-6.06, 7.059, -10.12], [-2.003, 1.479, -9.936], [-2.062, 7.063, -9.908], [-4.062, 5.649, -9.943], [7.996, 5.697, -9.857], [4.008, 4.327, -8.135], [2.026, 2.847, -8.098], [0.012, 4.287, -8.088], [2.012, 8.429, -8.068], [-2.0, 2.908, -7.982], [-2.042, 8.548, -7.977], [-4.052, 4.226, -7.973], [0.022, 9.876, -7.963], [2.007, 7.095, -6.02], [-2.007, 7.095, -6.02], [6.02, 7.095, -6.02], [-6.02, 7.095, -6.02], [-4.013, 5.676, -6.02], [0.0, 0.0, -6.02], [0.0, 5.676, -6.02], [4.013, 5.676, -6.02], [-4.013, 4.257, -4.013], [0.0, 9.932, -4.013], [0.0, 4.257, -4.013], [4.013, 4.257, -4.013], [-2.007, 8.514, -4.013], [2.007, 2.838, -4.013], [2.007, 8.514, -4.013], [-2.007, 2.838, -4.013], [-2.007, 7.095, -2.007], [-6.02, 7.095, -2.007], [2.007, 7.095, -2.007], [6.02, 7.095, -2.007], [-8.027, 5.676, -2.007], [4.013, 5.676, -2.007], [-4.013, 5.676, -2.007], [0.0, 5.676, -2.007], [0.0, 9.932, 0.0], [4.013, 4.257, 0.0], [-4.013, 4.257, 0.0], [0.0, 4.257, 0.0], [2.007, 2.838, 0.0], [-2.007, 2.838, 0.0], [-2.007, 8.514, 0.0], [2.007, 8.514, 0.0], [-6.02, 7.095, 2.007], [6.02, 7.095, 2.007], [-2.007, 7.095, 2.007], [2.007, 7.095, 2.007], [4.013, 5.676, 2.007], [0.0, 5.676, 2.007], [-8.027, 5.676, 2.007], [-4.013, 5.676, 2.007], [4.013, 4.257, 4.013], [0.0, 4.257, 4.013], [0.0, 9.932, 4.013], [-4.013, 4.257, 4.013], [-2.007, 2.838, 4.013], [2.007, 8.514, 4.013], [2.007, 2.838, 4.013], [-2.007, 8.514, 4.013], [6.02, 7.095, 6.02], [2.007, 7.095, 6.02], [-6.02, 7.095, 6.02], [-2.007, 7.095, 6.02], [0.0, 5.676, 6.02], [-4.013, 5.676, 6.02], [4.013, 5.676, 6.02], [0.0, 0.0, 6.02], [-0.041, 9.898, 7.97], [4.033, 4.197, 7.96], [1.968, 2.872, 7.978], [2.011, 8.58, 7.984], [-2.003, 8.427, 8.068], [-4.004, 4.285, 8.089], [-1.991, 2.847, 8.098], [-0.008, 4.326, 8.136], [3.984, 5.692, 9.852], [-0.05, 11.317, 9.94], [1.946, 1.382, 9.907], [2.008, 7.145, 9.936], [5.98, 7.053, 10.115], [-1.952, 7.017, 10.124], [-4.048, 5.671, 10.16], [0.135, 5.61, 10.302], [3.749, 4.298, 11.827], [-0.2, 9.799, 11.854], [1.627, 2.618, 11.976], [-2.387, 8.377, 12.163], [2.084, 7.476, 12.408], [1.304, 5.038, 12.572], [-2.118, 1.906, 12.582], [-4.323, 5.092, 12.602], [3.873, 8.495, 13.702], [1.135, 9.369, 13.791], [-0.064, 2.746, 13.803], [3.921, 5.651, 13.829], [6.504, 4.635, 13.831], [-2.747, 6.665, 13.863], [-5.43, 7.306, 13.939], [-0.626, 5.434, 13.958], [1.646, 6.841, 15.056], [0.488, 0.366, 15.18], [4.482, 3.261, 15.219], [-2.255, 4.057, 15.221], [5.906, 6.986, 15.264], [1.929, 4.12, 15.283], [-4.828, 5.055, 15.326], [-0.822, 8.027, 15.317], [-0.21, 5.546, 16.559], [1.184, 9.354, 16.585], [-0.13, 2.72, 16.584], [3.848, 5.59, 16.596], [3.803, 8.359, 16.588], [6.53, 4.619, 16.624], [-2.859, 6.529, 16.627], [-5.508, 7.415, 16.654], [1.871, 4.191, 17.988], [5.892, 7.036, 18.002], [-0.828, 7.899, 17.985], [-4.83, 5.042, 18.024], [0.476, 0.368, 17.965], [4.478, 3.214, 17.979], [-2.186, 4.108, 17.965], [1.808, 6.942, 17.931], [-0.204, 5.546, 19.363], [3.808, 8.371, 19.371], [-5.514, 7.436, 19.4], [-1.503, 10.274, 19.387], [-2.849, 6.526, 19.394], [1.156, 9.354, 19.381], [-0.149, 2.723, 19.391], [3.855, 5.562, 19.394], [-2.234, 4.084, 20.77], [1.771, 6.923, 20.769], [-0.815, 7.912, 20.77], [-4.829, 5.066, 20.771], [0.484, 0.375, 20.771], [4.5, 3.222, 20.77], [1.837, 4.167, 20.771], [5.853, 7.0, 20.772], [-0.15, 2.724, 22.15], [3.855, 5.563, 22.145], [-2.851, 6.523, 22.147], [1.156, 9.352, 22.159], [-5.515, 7.435, 22.141], [-1.503, 10.274, 22.152], [-0.205, 5.547, 22.177], [3.809, 8.372, 22.173], [1.869, 4.193, 23.55], [5.891, 7.036, 23.542], [-0.83, 7.899, 23.553], [-4.831, 5.042, 23.52], [0.474, 0.369, 23.577], [4.476, 3.214, 23.562], [-2.188, 4.108, 23.579], [1.806, 6.943, 23.611]]}, "structure_relaxed_in_r2scan": {"lattice_angstrom": [[8.027, 5.676, 0.0], [-8.027, 5.676, 0.0], [-4.01, 0.003, 41.492]], "species": ["Pt", "Pt", "Pt", "Pt", "Pt", "Pt", "Pt", "Pt", "Ta", "Ta", "Ta", "Ta", "Pt", "Pt", "Pt", "Pt", "Ge", "Pt", "Pt", "Pt", "Pt", "Pt", "Pt", "Pt", "Ge", "Ge", "Pt", "Ge", "Ge", "Ge", "Ge", "Ge", "Ge", "Ge", "Ge", "Ge", "Ge", "Ge", "Ge", "Ge", "Ge", "Ge", "Ge", "Ge", "Ge", "Ge", "Ge", "Ge", "Ge", "Ge", "Ge", "Ge", "Ge", "Ge", "Ge", "Ge", "Ge", "Ge", "Ge", "Ge", "Ge", "Ge", "Ge", "Ge", "Ge", "Ge", "Ge", "Ge", "Ge", "Ge", "Ge", "Ge", "Ge", "Ge", "Ge", "Ge", "Ge", "Ge", "Ge", "Ge", "Ge", "Ge", "Ge", "Ge", "Ge", "Ge", "Ge", "Ge", "Ge", "Ge", "Ge", "Ge", "Ge", "Ge", "Ge", "Ge", "Ge", "Ge", "Ge", "Ge", "Ge", "Ge", "Ge", "Ge", "Ge", "Ge", "Ge", "Ge", "Ge", "Ge", "Ge", "Ge", "Ge", "Ge", "Ge", "Ge", "Ge", "Ge", "Ge", "Ge", "Ge", "Ge", "Ge", "Ge", "Ge", "Pt", "Ge", "Ge", "Pt", "Pt", "Pt", "Pt", "Pt", "Pt", "Pt", "Ge", "Pt", "Pt", "Pt", "Pt", "Ta", "Ta", "Ta", "Ta", "Pt", "Pt", "Pt", "Pt", "Pt", "Pt", "Pt", "Pt", "Pt", "Pt", "Pt", "Pt", "Ta", "Ta", "Ta", "Ta", "Pt", "Pt", "Pt", "Pt", "Pt", "Pt", "Pt", "Pt", "Pt", "Pt", "Ta", "Ta", "Pt", "Pt", "Ta", "Ta", "Pt", "Pt", "Pt", "Pt", "Pt", "Pt", "Pt", "Pt", "Pt", "Pt", "Pt", "Pt", "Ta", "Ta", "Ta", "Ta"], "cartesian_positions_angstrom": [[-1.502, 7.404, -16.637], [1.139, 6.55, -16.629], [-5.527, 4.612, -16.598], [7.863, 5.598, -16.6], [-0.211, 2.696, -16.582], [-4.127, 8.382, -16.575], [-2.84, 3.681, -16.591], [3.778, 5.535, -16.576], [3.162, 8.034, -15.298], [-0.847, 5.053, -15.286], [-2.102, 9.826, -15.271], [-6.171, 7.019, -15.253], [1.74, 4.085, -15.226], [0.444, 8.948, -15.232], [-3.53, 6.018, -15.195], [5.615, 6.874, -15.131], [3.438, 5.429, -13.967], [-1.381, 7.316, -13.925], [1.278, 6.656, -13.865], [7.844, 5.652, -13.839], [-5.578, 4.663, -13.797], [-4.069, 8.39, -13.821], [-2.877, 3.651, -13.789], [-0.126, 2.835, -13.682], [-0.228, 5.085, -12.573], [1.922, 1.867, -12.578], [5.314, 4.964, -12.516], [-1.894, 1.752, -12.419], [1.604, 8.4, -12.184], [-2.418, 8.243, -11.97], [-4.164, 4.275, -11.89], [-0.269, 9.993, -11.814], [4.159, 5.58, -10.295], [-0.014, 5.7, -10.138], [2.106, 7.046, -10.129], [-6.055, 7.064, -10.095], [-2.007, 1.449, -9.941], [-2.056, 7.054, -9.893], [-4.064, 5.642, -9.88], [8.013, 5.701, -9.84], [4.009, 4.33, -8.119], [2.036, 2.863, -8.079], [0.03, 4.295, -8.076], [2.012, 8.428, -8.06], [-1.967, 2.9, -7.994], [-2.047, 8.556, -7.969], [-4.038, 4.187, -7.942], [0.021, 9.868, -7.954], [2.007, 7.095, -6.02], [-2.007, 7.095, -6.02], [6.02, 7.095, -6.02], [-6.02, 7.095, -6.02], [-4.013, 5.676, -6.02], [0.0, 0.0, -6.02], [0.0, 5.676, -6.02], [4.013, 5.676, -6.02], [-4.013, 4.257, -4.013], [0.0, 9.932, -4.013], [0.0, 4.257, -4.013], [4.013, 4.257, -4.013], [-2.007, 8.514, -4.013], [2.007, 2.838, -4.013], [2.007, 8.514, -4.013], [-2.007, 2.838, -4.013], [-2.007, 7.095, -2.007], [-6.02, 7.095, -2.007], [2.007, 7.095, -2.007], [6.02, 7.095, -2.007], [-8.027, 5.676, -2.007], [4.013, 5.676, -2.007], [-4.013, 5.676, -2.007], [0.0, 5.676, -2.007], [0.0, 9.932, 0.0], [4.013, 4.257, 0.0], [-4.013, 4.257, 0.0], [0.0, 4.257, 0.0], [2.007, 2.838, 0.0], [-2.007, 2.838, 0.0], [-2.007, 8.514, 0.0], [2.007, 8.514, 0.0], [-6.02, 7.095, 2.007], [6.02, 7.095, 2.007], [-2.007, 7.095, 2.007], [2.007, 7.095, 2.007], [4.013, 5.676, 2.007], [0.0, 5.676, 2.007], [-8.027, 5.676, 2.007], [-4.013, 5.676, 2.007], [4.013, 4.257, 4.013], [0.0, 4.257, 4.013], [0.0, 9.932, 4.013], [-4.013, 4.257, 4.013], [-2.007, 2.838, 4.013], [2.007, 8.514, 4.013], [2.007, 2.838, 4.013], [-2.007, 8.514, 4.013], [6.02, 7.095, 6.02], [2.007, 7.095, 6.02], [-6.02, 7.095, 6.02], [-2.007, 7.095, 6.02], [0.0, 5.676, 6.02], [-4.013, 5.676, 6.02], [4.013, 5.676, 6.02], [0.0, 0.0, 6.02], [-0.026, 9.862, 7.943], [4.034, 4.192, 7.955], [1.966, 2.879, 7.971], [2.045, 8.574, 7.997], [-2.002, 8.426, 8.061], [-3.984, 4.295, 8.078], [-1.977, 2.863, 8.081], [-0.004, 4.33, 8.121], [3.998, 5.7, 9.843], [-0.053, 11.313, 9.883], [1.954, 1.376, 9.897], [2.005, 7.124, 9.946], [5.984, 7.062, 10.098], [-1.909, 7.043, 10.132], [-4.029, 5.699, 10.142], [0.146, 5.578, 10.3], [3.744, 4.317, 11.819], [-0.15, 9.95, 11.897], [1.592, 2.564, 11.976], [-2.408, 8.4, 12.189], [2.122, 7.427, 12.427], [1.302, 4.961, 12.524], [-2.091, 1.863, 12.584], [-4.24, 5.087, 12.58], [3.889, 8.512, 13.689], [1.137, 9.326, 13.798], [-0.055, 2.714, 13.83], [3.832, 5.653, 13.845], [6.463, 4.667, 13.806], [-2.732, 6.658, 13.873], [-5.392, 7.316, 13.932], [-0.573, 5.43, 13.974], [1.6, 6.873, 15.136], [0.486, 0.343, 15.205], [4.46, 3.274, 15.24], [-2.272, 4.086, 15.235], [5.871, 7.019, 15.263], [1.912, 4.15, 15.28], [-4.858, 5.054, 15.294], [-0.85, 8.035, 15.307], [-0.234, 5.536, 16.587], [1.176, 9.358, 16.6], [-0.112, 2.707, 16.586], [3.851, 5.599, 16.609], [3.804, 8.373, 16.593], [6.514, 4.614, 16.609], [-2.872, 6.552, 16.638], [-5.513, 7.406, 16.646], [1.894, 4.191, 17.994], [5.925, 7.039, 17.993], [-0.834, 7.883, 17.988], [-4.836, 5.027, 18.008], [0.477, 0.367, 17.951], [4.476, 3.216, 17.965], [-2.199, 4.088, 17.947], [1.811, 6.921, 17.923], [-0.211, 5.546, 19.354], [3.799, 8.371, 19.363], [-5.507, 7.421, 19.392], [-1.504, 10.271, 19.381], [-2.853, 6.52, 19.374], [1.146, 9.358, 19.361], [-0.146, 2.722, 19.379], [3.855, 5.562, 19.383], [-2.265, 4.075, 20.753], [1.75, 6.923, 20.752], [-0.817, 7.911, 20.752], [-4.838, 5.062, 20.752], [0.488, 0.372, 20.753], [4.5, 3.218, 20.752], [1.846, 4.18, 20.752], [5.86, 7.015, 20.753], [-0.145, 2.723, 22.126], [3.856, 5.562, 22.122], [-2.853, 6.52, 22.13], [1.147, 9.358, 22.144], [-5.507, 7.423, 22.113], [-1.504, 10.271, 22.125], [-0.21, 5.547, 22.152], [3.799, 8.372, 22.142], [1.895, 4.193, 23.51], [5.927, 7.04, 23.511], [-0.834, 7.884, 23.516], [-4.836, 5.029, 23.497], [0.478, 0.368, 23.552], [4.478, 3.217, 23.539], [-2.199, 4.09, 23.557], [1.812, 6.923, 23.58]]}}], "notes_on_the_results": {"notes": ["the search could add or remove atoms at the chemical potentials given, as if from a reservoir, and the interface energy includes what that gained; had the two crystals been their only source, with pure elements left over, the same cells would give 1.01 J/m², or less if those elements reacted in turn"]}, "run_times": ["structure search with the learned potential PET-MAD, 2 runs (192 to 261 atoms): 1,112 to 2,497 s each on 16 vCPUs (AMD EPYC).", "r²SCAN relaxation in our DFT code (192 atoms): 146 s on 60 vCPUs (AMD EPYC).", "r²SCAN single point in our DFT code (192 atoms): 1,041 s on 60 vCPUs (AMD EPYC)."]}